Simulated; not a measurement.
{"formula": "Y2MgAu3Zn4", "space_group": "P-4m2", "property": "relaxed structure and formation energy", "method": {"name": "r²SCAN", "program": "our DFT code", "known_error": "On alloys and other crystals with few anions or none in our tests, it missed measured formation enthalpies by 0.05 eV per atom and volumes by 1.5% on average. Its competing phases and elements may have used any of our builds. Put on one zero, their energies agreed within 0.13 meV per atom in nine of ten, but about one magnetic run in fifty ended in another state."}, "notes": ["A learned potential took the relaxation's first steps, and DFT finished it. No distortion of lower symmetry was looked for, except any that an order of spins or orbitals brings, so the crystal may be unstable against one.", "The values with spin–orbit coupling rest on a further run, with no atom moved. All the others leave it out. In our tests on six compounds, our DFT code and VASP differed by 0.01 eV per atom on average in the coupling's effect on the formation energy.", "The hull is built from a list of measured and predicted phases of these elements, in the same method. Most of those were relaxed by a learned potential and then loosely by DFT, which in a few left the potential's cell as it was.", "In our tests the cohesive energies of 22 transition metals missed by 0.4 eV per atom on average, and a compound carries its elements' errors in proportion.", "The states at the Fermi level are averaged over about 0.1 eV.", "A label such as Au1 counts that element's sites, in the structure's order.", "The formation energy is relative to hcp Y (ferromagnetic in r²SCAN, unlike the real metal; the moments lower that metal by about 40 meV per Y atom), hcp Mg, fcc Au and hcp Zn.", "Our list of phases has no other structure of this formula, so none was compared."], "values": {"formation_energy_eV_per_atom": -0.547, "energy_above_hull_meV_per_atom": 58, "cohesive_energy_eV_per_atom": 3.16, "band_gap_eV": 0.0, "states_at_fermi_level_per_eV_per_atom": 0.45, "unenhanced_sommerfeld_coefficient_mJ_per_K2_per_mol_of_atoms": 1.07, "density_g_per_cm3": 9.08, "volume_Å3_per_atom": 19.28, "magnetic_order": "none", "formation_energy_with_spin_orbit_eV_per_atom": -0.567, "band_gap_with_spin_orbit_eV": 0.0, "states_at_fermi_level_with_spin_orbit_per_eV_per_atom": 0.46, "dimensions_of_bonding": 3, "is_polar": false, "nearest_neighbours_Å": {"Au–Zn": 2.54, "Mg–Zn": 2.66, "Y–Au": 3.08}, "neighbours": {"Y": "6 Au (4 at 3.08 and 2 at 3.67 Å), 8 Zn (4 at 3.12 and 4 at 3.57 Å) and 2 Mg at 3.67 Å", "Mg": "4 Zn at 2.66 Å and 4 Au at 2.83 Å", "Au1": "4 Zn at 2.66 Å, 4 Mg at 2.83 Å and 4 Y at 3.67 Å", "Au2": "5 Zn (1 at 2.54 and 4 at 2.64 Å) and 4 Y at 3.08 Å", "Zn1 and Zn2": "4 Au at 2.64 Å, 4 Zn at 2.83 Å and 4 Y at 3.57 Å", "Zn3": "3 Au (1 at 2.54 and 2 at 2.66 Å), 2 Mg at 2.66 Å and 4 Y at 3.12 Å"}, "shortest_distances_of_other_pairs_Å": {"Y–Y": 4.0, "Mg–Mg": 4.0, "Au–Au": 4.0}, "lowest_mixture_of_other_formulas": [{"formula": "YMgAu2Zn2", "space_group": "P-3m1", "share_of_atoms": 0.6, "formation_energy_eV_per_atom": -0.607, "structure_is_from": "Alexandria"}, {"formula": "YAuZn", "space_group": "Pnma", "share_of_atoms": 0.196, "formation_energy_eV_per_atom": -0.749, "structure_is_by_analogy": true}, {"formula": "Y3Au4Zn7", "space_group": "C2/m", "share_of_atoms": 0.122, "formation_energy_eV_per_atom": -0.577, "structure_is_from": "Alexandria"}, {"formula": "Y2Zn17", "space_group": "R-3m", "share_of_atoms": 0.083, "formation_energy_eV_per_atom": -0.283, "structure_is_from": "the Materials Project"}], "energy_above_that_mixture_meV_per_atom": 58}, "structure": {"cell": {"a": 3.998, "c": 12.059}, "sites": [["Y", "2g", 0, 0.5, 0.2549], ["Mg", "1a", 0, 0, 0], ["Au", "1b", 0.5, 0.5, 0], ["Au", "2g", 0, 0.5, 0.6436], ["Zn", "1c", 0.5, 0.5, 0.5], ["Zn", "1d", 0, 0, 0.5], ["Zn", "2g", 0, 0.5, 0.8539]], "relaxed_in": "r²SCAN", "before_relaxation": {"source": "a calculated one from the Alexandria database", "space_group": "P-4m2", "cell": {"a": 4.038, "c": 12.184}, "sites": [["Y", "2g", 0, 0.5, 0.2536], ["Mg", "1a", 0, 0, 0], ["Au", "1b", 0.5, 0.5, 0], ["Au", "2g", 0, 0.5, 0.6442], ["Zn", "1c", 0.5, 0.5, 0.5], ["Zn", "1d", 0, 0, 0.5], ["Zn", "2g", 0, 0.5, 0.8542]]}}, "notes_on_the_results": {"notes": ["No lower state came from starting with parallel or opposed spins."]}, "run_times": {"relaxation_and_ground_state": ["The learned potential PET-MAD, first guess at the structure, which DFT may not use (10 atoms): 10 s on 4 vCPUs (AMD EPYC).", "Our DFT code, r²SCAN single point, 10 runs (10 atoms): from 14 s (50 k-points, spin-polarised) to 37 s (243 k-points, spin-polarised, light settings) on 4 vCPUs (AMD EPYC), summing to 3.5 min.", "Our DFT code, r²SCAN single point, 4 runs (20 atoms, spin-polarised, light settings): from 18 s (98 k-points) to 32 s (128 k-points) on 16 vCPUs (AMD EPYC), summing to 89 s.", "Our DFT code, r²SCAN relaxation (10 atoms, 196 k-points, 5 steps): 36 s on 4 vCPUs (AMD EPYC).", "Our DFT code, r²SCAN relaxation (10 atoms, 486 k-points, 5 steps): 17 s on 16 vCPUs (AMD EPYC).", "Our DFT code, r²SCAN single point with band energies (10 atoms, 256 k-points, bands at 126 k-points): 13 s on 16 vCPUs (AMD EPYC).", "Our DFT code, r²SCAN single point with density of states (10 atoms, 150 k-points, 1,200-point k-mesh for the density of states): 13 s on 16 vCPUs (AMD EPYC).", "Our DFT code, r²SCAN+SOC single point with density of states (10 atoms, 150 k-points, 1,200-point k-mesh for the density of states): 35 s on 16 vCPUs (AMD EPYC).", "Together these used 62 vCPU-minutes."]}}